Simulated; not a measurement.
{"fragment": "HI", "formula": "HI", "covered_by": "Cl*, 10 in the cell, or 8.9 a nm²", "face": "Mo(110)", "about": "Part of a network of reactions for the thermal atomic layer deposition of Mo on itself. The slab was cut from the crystal at rev-vdW-DF2's lattice (a = 3.149 Å), and is 6.7 Å thick, with its lowest 50% of atoms held. In rev-vdW-DF2's tests of this slab with Cl, CO and an adatom, a finer k-mesh than the energies' moved an energy of adsorption by up to 0.03 eV (1.5%), a wider cell (where the site was the same) by 0.02 eV (0.8%), and more held layers by 0.02 eV (0.9%), where the percentages are of those energies' mean size. ", "method": "Plane-wave PAW DFT in our DFT code. rev-vdW-DF2 made the structures and vibrations, from starts that learned potentials proposed, and r²SCAN+rVV10, optB88-vdW and RPBE are single points on those structures. optB88-vdW is close kin to rev-vdW-DF2, so their agreement shows little. RPBE has no dispersion, so it binds large fragments too weakly, to the slab and to each other. A star marks what is adsorbed. Energies are electronic, with no zero-point energy unless they say so. PET-MAD ran with D3 dispersion. The slab is Mo64, with its lowest 32 atoms held, in a cell of 1.12 nm² by 25 Å, with a dipole correction. Its k-mesh is 2×2 shifted for structures and 3×3 for energies, which are extrapolated from a Gaussian smearing of 0.2 eV. Each energy had a search for lower electronic states. rev-vdW-DF2's also tested for a magnet, and the other methods have spin only where it found one. In a bond or a structure the slab's atoms are marked (s) and the layer's (l), and z is from the slab's highest atom under the layer alone. Atoms count as bonded within 1.22 times the sum of their covalent radii plus 0.1 Å, and hollows of different stacking aren't told apart. Wavenumbers are with the slab held still, so by the reduced mass the stretch of a bond to one of its atoms is too low, by up to about half where that atom is much the lighter. The layer is held still too, so the stretch of a heavy atom's bond to one of its light atoms can be several times too low. The layer's copies are spectators, and whatever the equation names is added to them. Every structure has that same count, which stay whole on the slab but are arranged anew, and its energy is taken against the layer alone, as its own search arranged it, which needn't be the lowest way. What is added can squeeze the spectators into the rest of a small cell, which can cost more than on a wide face at this coverage. Only a metal atom that is added, bare or in a complex, may bond to spectators, and not if one of its ligands is their like. Any other bond to one counts as another species, and so as another step. Whether such a layer would form, or last at a process's temperature, isn't tested here.", "the_layer_alone_in_rev-vdW-DF2": {"copies_by_their_bonds": {"Cl to 3 Mo": 10}}, "known_errors": ["Against 9 binding energies of H, O and small molecules on Ru, Rh and Ir, derived from measurements, the mean absolute error was 0.33 eV (29% of the mean size) in rev-vdW-DF2, 0.49 (43%) in r²SCAN+rVV10, 0.33 (29%) in optB88-vdW and 0.29 (25%) in RPBE. In rev-vdW-DF2, all of them were too strong. RPBE's error is mostly that of NH₃ and two alkanes, which it binds too weakly or not at all. In rev-vdW-DF2, 7 differences between them of over 0.2 eV (0.61 on average) were 25% off, and 100% had the right sign. So rev-vdW-DF2 missed our pass mark (0.2 eV and 25%, with differences under 50% off and 85% right in sign). Trends between faces are barely tested. No measured case had a halogen, a precursor or a large ligand, or was on Mo or a compound.", "That check is of clean faces. Among spectators only two values were checked, water's binding among O on Ru and CO's barrier to burning among O on Rh (with 0.44 of a layer, against the measured 0.5), and the mean absolute error was 0.18 eV (20% of the mean size) in rev-vdW-DF2, 0.33 (37%) in r²SCAN+rVV10, 0.18 (21%) in optB88-vdW and 0.27 (30%) in RPBE. These are too few for a pass.", "A lower arrangement may exist. A fragment that is no step's reactant has seldom had such a start.", "Of 161 random states and tops on covered faces, a search twice as long from another seed found one lower by over 0.1 eV for 29 (18%), by 1.12 eV at most, and only a higher one for 25. It found one for 1 of the 2 that had none.", "In 14 random cases with no spin in the narrower cells, VASP's r²SCAN+rVV10 gave the saddles' heights over their two ends within 0.008 eV of this program's on average (1.0% of their mean size), and 0.04 eV at worst."], "search": "The learned potential PET-MAD relaxed 56 starts, and then 32 changes to the lowest. Some were set aside, as it broke up (14 starts); it bonded to a spectator (3 starts). Another learned potential relaxed the lowest again. DFT relaxed 5 of the proposed structures.", "reaction": "HI(g) → HI*", "its_energy_eV": {"covered": {"rev-vdW-DF2": -0.2, "r²SCAN+rVV10": -0.24, "optB88-vdW": -0.26, "RPBE": 0.14, "range": "0.40 eV, 190% of their mean size (0.06 eV without RPBE)", "signs": "differ, but only by RPBE's"}, "clean": {"rev-vdW-DF2": -0.91, "r²SCAN+rVV10": -1.01, "optB88-vdW": -0.89, "RPBE": -0.32}}, "rise_from_the_clean_face_eV": {"rev-vdW-DF2": 0.71, "r²SCAN+rVV10": 0.77, "optB88-vdW": 0.63, "RPBE": 0.45, "range": "0.32 eV, 50% of their mean size (0.14 eV without RPBE)", "signs": "agree"}, "in_rev-vdW-DF2": {"bonded": "it lies clear of the slab", "bonded_on_the_clean_face": "I to 2 Mo", "bonds_to_the_slab_Å": "none, and the nearest contact is 4.11 Å", "own_bonds_Å": {"I1–H2": 1.63}, "bader_charge_e": 0.0, "bader_charges_e": {"I1": 0.05, "H2": -0.04}, "work_function_eV": {"the_layer_alone": 4.63, "with_it": 4.72}, "wavenumbers_cm-1": "13 21 29 127 140 2161", "to_the_nearest_spectators_Å": ["H2–Cl(l) 2.60", "I1–Cl(l) 3.92", "I1–Cl(l) 4.16"], "structure_Å": "I1 0.00 0.00 4.85; H2 0.99 0.41 3.61; Cl(l) 2.74 0.92 1.76; Cl(l) -0.98 -2.13 1.70; Cl(l) 0.17 2.75 1.73"}, "notes": ["HI* is bound differently on the clean face (I to 2 Mo), so the two faces' values are of unlike states."], "doubts": ["Some of these results are doubtful; see the notes after them."], "notes_on_the_results": {"doubts": ["In rev-vdW-DF2 1 of 5 starts of HI* on the clean face didn't stay as they were. The lowest of those became H* + I*, 2.49 eV below the given state, which may be short-lived."]}, "run_times": ["a search for a fragment's layers with the learned potential PET-MAD (80 atoms): 1,005 s on 16 vCPUs (AMD EPYC).", "anneals by molecular dynamics, and relaxations with a learned potential, and not DFT (74 atoms): 76 s on one shared H100.", "relaxations with a learned potential, and not DFT, 2 runs (74 to 76 atoms): 2 s each on one shared H100.", "rev-vdW-DF2 relaxation of a slab in our DFT code, 10 runs (74 to 76 atoms): 46 to 515 s each on 16 vCPUs (AMD EPYC, Intel Xeon).", "rev-vdW-DF2 single point on a slab in our DFT code, with a search for lower electronic states, 4 runs (74 to 76 atoms): 24 to 1,472 s each on 16 vCPUs (AMD EPYC, Intel Xeon).", "a search for a fragment's poses with the learned potential PET-MAD (66 atoms): 102 s on 16 vCPUs (AMD EPYC).", "a search for a fragment's poses among spectators with the learned potential PET-MAD (76 atoms): 290 s on 16 vCPUs (Intel Xeon).", "r²SCAN+rVV10 single point on a slab in our DFT code, with a search for lower electronic states, 2 runs (74 to 76 atoms): 152 to 609 s each on 16 vCPUs (AMD EPYC, Intel Xeon).", "optB88-vdW single point on a slab in our DFT code, with a search for lower electronic states, 2 runs (74 to 76 atoms): 42 to 99 s each on 16 vCPUs (AMD EPYC).", "RPBE single point on a slab in our DFT code, with a search for lower electronic states, 2 runs (74 to 76 atoms): 41 to 63 s each on 16 vCPUs (AMD EPYC).", "rev-vdW-DF2 force constants of an adsorbate by finite differences in our DFT code (76 atoms): 259 s on 16 vCPUs (Intel Xeon)."]}